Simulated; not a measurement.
{"formula": "Ag2BiGaS4", "space_group": "Pmn2_1", "property": "band gap", "method": {"name": "HSE06, without phonons or spin–orbit coupling, but for the values that name the coupling", "program": "dft", "known_error": "In our tests on 56 compounds of Tl, Pb or Bi, HSE06 without spin–orbit coupling missed the measured gap by 0.5 eV on average, and was usually too wide."}, "notes": ["HSE06's band edges were sought on its k-mesh, at points where the ground state's bands lie at or near their edges, and where its own levels pointed to a narrower gap. So a place that symmetry doesn't fix is usually taken from those bands, and is only rough.", "The change that spin–orbit coupling makes to the gap is from HSE06 made self-consistent with it.", "In our tests on 16 gaps under 4 eV, HSE06 with the coupling was 0.2 eV narrower than measured on average, and it can be 1 eV narrower in an ionic crystal.", "Coordinates of k are in the reciprocal axes of the conventional cell."], "structure": {"cell": {"a": 8.981, "b": 6.713, "c": 6.372}, "sites": [["Ag", "4b", 0.2525, 0.1904, 0], ["Bi", "2a", 0, 0.2894, 0.478], ["Ga", "2a", 0, 0.6644, 0.9985], ["S", "2a", 0, 0.3396, 0.8871], ["S", "2a", 0, 0.6616, 0.3638], ["S", "4b", 0.2084, 0.8213, 0.8944]], "relaxed_in": "r²SCAN", "starting_structure": "a calculated one from the Alexandria database"}, "values": {"band_gap_eV": 1.91, "gap_type": "indirect", "valence_top_at": "zone-boundary point k = (0.5, 0.5, 0.5)", "conduction_bottom_at": "near k = (0, 0.5, 0.39)", "least_direct_gap_eV": 2.19, "least_direct_gap_at": "near k = (0, 0.5, 0.39)", "band_gap_with_spin_orbit_eV": 1.63, "least_direct_gap_with_spin_orbit_eV": 1.82}, "ground_state": {"method": "r²SCAN", "program": "dft", "energy_above_hull_meV_per_atom": 54, "band_gap_eV": 1.38, "band_gap_with_spin_orbit_eV": 1.17, "magnetic_order": "none"}, "run_times": {"this_property": ["HSE06 single point with band energies, 2 runs (16 atoms): 34 s (12 k-points, bands at 3 k-points) and 64 s (54 k-points, bands at 7 k-points) on 16 vCPUs (AMD EPYC).", "HSE06+SOC single point with band energies (16 atoms, 12 k-points, bands at 3 k-points): 2.3 min on 32 vCPUs (AMD EPYC).", "Together these used 99 vCPU-minutes."]}}